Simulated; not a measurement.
{"formula": "Ta2Sb2S7", "space_group": "Imm2", "property": "point defect", "of": {"defect": "As on S's site", "site": ["S", "4d", 0, 0.3072, 0.1767]}, "method": {"name": "HSE06 supercell at one k-point, with the atoms held where r²SCAN+rVV10 left them after a search in PBEsol, and corrected for its size", "program": "VASP 6.6.1, with our DFT code for the band gap and the permittivities, and pydefect 0.10.1 for the correction"}, "notes": ["Only the nearest neighbours are listed, so longer bonds may be left out."], "caution": "Some of these results are doubtful; see the notes after them.", "values": {"host_band_gap_eV": 0.65, "stable_charges": [0, -1], "further_charges_may_be_stable": true, "transition_levels": [{"charges": "0/-1", "above_valence_band_eV": null, "below_conduction_band_eV": null}]}, "structure": {"cell": {"a": 3.467, "b": 13.276, "c": 12.176}, "sites": [["Ta", "2a", 0, 0, 0], ["Ta", "2b", 0, 0.5, 0.2583], ["Sb", "4d", 0, 0.2009, 0.5314], ["S", "2a", 0, 0, 0.6011], ["S", "4d", 0, 0.1147, 0.8477], ["S", "4d", 0, 0.3072, 0.1767], ["S", "4d", 0, 0.3909, 0.5844]], "relaxed_in": "r²SCAN+rVV10", "starting_structure": "a calculated one from the Alexandria database"}, "ground_state": {"method": "r²SCAN+rVV10", "program": "our DFT code", "energy_above_hull_meV_per_atom": 108, "magnetic_order": "none"}, "notes_on_the_results": {"notes": ["Charges from +1 to −1 were calculated, in a supercell of 55 atoms whose images lie 12.2 Å apart. There, at one mean-value k-point, away from Γ, VASP relaxed ten defect structures with PBEsol, and then, with r²SCAN+rVV10, the best at each charge that the defect held. A relaxation stops, often at its first step in the second functional, once it is predicted to gain under 4 meV more in the first or 8 meV in the second, and that gain is counted. One that runs out of steps may have up to 50 meV left. The size correction (after Kumagai and Oba) uses a static permittivity of 10 to 81 by axis. Of three sites it is on the one that is lowest at a charge of −1, by 0.56 and 0.79 eV in PBEsol. Its other charges were started only there, and on another site its levels may differ. Of the four sites that S has, only three were calculated.", "VASP then ran HSE06 on three of the defect's structures and on the perfect cell, with the atoms held. Those are the states that were stable in r²SCAN or might become so, and the hybrid hasn't tested any other charge. The valence-band top is the perfect cell's highest level, moved by r²SCAN's step from its k-point to the true top, and the gap of 0.7 eV is HSE06's by our DFT code. These values leave out spin–orbit coupling, which narrows the ground state's gap by 0.02 eV.", "A carrier is widely spread in the hybrid. In so small a cell its exchange with itself and the size correction then make its level too deep, so that isn't settled. In our tests such acceptors came out 0.15 to 0.35 eV deeper than measured.", "A charge of +1 isn't counted, since its last carriers are probably the band's own, which only so small a cell holds near the defect.", "As the Fermi level rises through the gap, the defect's charge seems to go from +1 to 0, then −1. (+1/0) isn't settled, and came out 0.09 eV above the valence-band top and 0.56 eV below the conduction-band bottom. (0/−1) isn't settled, and came out 0.23 eV above the valence-band top and 0.42 eV below the conduction-band bottom.", "Counting from the valence-band top, the study from r²SCAN+rVV10's energies, in the same gap, has (0/−1) at 0.09 eV.", "At a charge of −1, it has 2 Sb at 2.62 Å, 1 Ta at 2.78 Å and 2 S at 2.83 Å, where S had 2 Sb at 2.48 Å, 1 Ta at 2.75 Å and 2 S at 2.90 Å. At a charge of 0, with one unpaired electron and 49% of the atoms' spin on three Ta, it has 2 Sb at 2.62 Å, 1 Ta at 2.81 Å and 2 S at 2.85 Å, where S had 2 Sb at 2.48 Å, 1 Ta at 2.75 Å and 2 S at 2.90 Å. At a charge of +1, it has 2 Sb at 2.62 Å, 1 Ta at 2.85 Å and 2 S at 2.86 Å, where S had 2 Sb at 2.48 Å, 1 Ta at 2.75 Å and 2 S at 2.90 Å.", "At a charge of +1 and 0 a carrier has a wide orbital, which in so small a cell gains up to 0.09 eV too much by exchange with itself, so it may be bound that much less.", "The remaining notes are on the crystal's structure and ground state.", "In r²SCAN+rVV10, a gap as narrow as this crystal's is often half the real one, or less."], "on_the_method": {"known_error": "Only two deep acceptors' levels were checked, which were 0.06 and 0.13 eV deeper than measured."}}, "run_times": {"this_property": ["Our DFT code, r²SCAN single point, 2 runs (11 atoms): 8 s (48 k-points) and 16 s (135 k-points) on 4 vCPUs (AMD EPYC).", "Our DFT code, r²SCAN single point with band energies (11 atoms, 81 k-points, bands at 102 k-points): 15 s on 16 vCPUs (AMD EPYC).", "Our DFT code, r²SCAN single point with band energies, 2 runs (11 atoms, 81 k-points): 17 s (bands at 4 k-points) and 24 s (bands at 41 k-points) on 4 vCPUs.", "Our DFT code, HSE06 single point with band energies (11 atoms, 81 k-points, bands at 7 k-points): 3.1 min on 16 vCPUs (Intel Xeon).", "Our DFT code, HSE06 single point (11 atoms, 81 k-points): 1.7 min on 16 vCPUs (Intel Xeon).", "Our DFT code, r²SCAN DFPT Γ-point phonons, permittivity and Born charges with their ground state (11 atoms, 135 k-points, further k-points of its own for the field's response): 3.1 min on 16 vCPUs (Intel Xeon).", "Our DFT code, r²SCAN DFPT Γ-point phonons with their ground state (11 atoms, 640 k-points): 7.6 min on 16 vCPUs (Intel Xeon).", "pydefect, finite-size charge corrections, 12 runs: 2 to 3 s each on 4 vCPUs (AMD EPYC), summing to 26 s.", "Its runs, timed or not, include those on the perfect crystal, and the semilocal search for the defect's structures."]}}